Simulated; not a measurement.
{"formula": "MgSc2S4", "space_group": "Fd-3m", "property": "point defect", "of": {"defect": "interstitial H"}, "method": {"name": "r²SCAN supercell at one k-point, searched from several starting structures in PBEsol, corrected for its size, and set against HSE06's band edges", "program": "VASP 6.6.1, with our DFT code for the band edges and the permittivity, and pydefect 0.10.1 for the correction", "known_error": "Hydrogen's levels were 0.07 eV from measured ones on average in eight semiconductors; formation energies were 0.5 eV off for Schottky and Frenkel pairs, nearly all in halides, and a like calculation of neutral oxygen vacancies was 0.8 eV off."}, "notes": ["Charges from +1 to −1 were calculated, in a supercell of 56 atoms whose images lie 10.7 Å apart. There, at one mean-value k-point, away from Γ, VASP relaxed ten defect structures with PBEsol, and then, with r²SCAN, the best at each charge that the defect held. A relaxation stops, often at its first step in the second functional, once it is predicted to gain under 4 meV more in the first or 8 meV in the second, and that gain is counted. One that runs out of steps may have up to 50 meV left. The size correction (after Kumagai and Oba) uses a static permittivity of 13.9.", "H₂ is taken as no richer than at 1000 K and 1 bar, and all else is at 0 K. Steam and hydrogen's other gaseous compounds are counted only as solids at 0 K, so in a crystal that hydrogen reduces easily the true formation energy is higher.", "Only its likeliest places were calculated, so a lower one may have been missed. Only the nearest neighbours are listed, so longer bonds may be left out. HSE06 often makes so wide a gap too narrow, by a few tenths of an eV or, in the widest, by over 2 eV, so levels may lie further from one edge or both than is given, and one just inside the true gap may be missed. The edges' error also passes into the formation energies of charged states, and of those with a shallow or localised carrier.", "The remaining notes are on the crystal's structure and ground state.", "The gap in r²SCAN is typically 20 to 30% too narrow, by our tests."], "values": {"host_band_gap_eV": 2.63, "stable_charges": [1, -1], "transition_levels": [{"charges": "+1/-1", "above_valence_band_eV": 2.12, "below_conduction_band_eV": 0.51}], "formation_energy_with_fermi_level_at_valence_band_top_eV": {"+1": 0.1, "-1": 4.34}, "formation_energy_with_fermi_level_in_mid_gap_eV": 1.42, "growth_for_these_energies": {"favours_the_defect": "most", "chemical_potentials_from_elements_at_0_K_eV": {"H": -0.71}, "in_equilibrium_with": ["H₂ gas at 1000 K and 1 bar"]}}, "structure": {"origin_choice": 2, "cell": {"a": 10.663}, "sites": [["Mg", "8a", 0.125, 0.125, 0.125], ["Sc", "16d", 0.5, 0.5, 0.5], ["S", "32e", 0.2577, 0.2577, 0.2577]], "relaxed_in": "r²SCAN", "starting_structure": "a measured one from the Crystallography Open Database"}, "ground_state": {"method": "r²SCAN", "program": "our DFT code", "energy_above_hull_meV_per_atom": 0, "magnetic_order": "none"}, "notes_on_the_results": {"notes": ["Aligned by the mean electrostatic potential, HSE06's valence-band top lies 0.35 eV below r²SCAN's, and its conduction-band bottom 0.27 eV above r²SCAN's, whose gap is 2.01 eV with the supercell's settings. Unless it is said below, a deep level stays put while those edges move, so its depth changes by that edge's shift.", "The level (+1/−1) takes more than one electron at once (negative U), and there the charge 0 lies 0.47 eV higher by a hydrogen-like estimate.", "At a charge of +1, it has 1 S at 1.31 Å, and one Mg atom has moved 1.8 Å away from it. At a charge of −1, it has 4 Sc at 2.12 Å and 4 S at 2.35 Å."]}, "run_times": {"this_property": ["Our DFT code, r²SCAN single point (14 atoms, 3×3×3 k-mesh): 5 s on 4 vCPUs (AMD EPYC).", "Our DFT code, HSE06 single point (14 atoms, 3×3×3 k-mesh): 14 s on 16 vCPUs (AMD EPYC).", "Our DFT code, r²SCAN single point with band energies (14 atoms, 4×4×4 k-mesh, bands at 4 k-points): 10 s on 4 vCPUs (AMD EPYC).", "Our DFT code, r²SCAN DFPT Γ-point phonons, permittivity and Born charges with their ground state (14 atoms, 4×4×4 k-mesh, further k-points of its own for the field's response): 40 s on 16 vCPUs (AMD EPYC).", "pydefect, finite-size charge corrections, 10 runs: 2 to 3 s each on 4 vCPUs (AMD EPYC), summing to 23 s.", "Its runs, timed or not, include those on the perfect crystal, and any on an element, but not those behind its hull of competing phases."]}}